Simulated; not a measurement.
{"formula": "Ti2TaSb", "space_group": "Ama2", "property": "orbital make-up of the electronic states", "method": {"name": "r²SCAN, with Löwdin's projections of the states", "program": "our DFT code", "known_error": "In our tests on 61 crystals, our DFT code and VASP agreed within 0.05 eV on a centre and 1 point on a share nine times in ten, but another choice of orbitals often changes a share by 10 to 60% of itself, and typically moves a centre by 0.1 eV, or by 0.3 for an early metal's d and 0.7 for a metal's p."}, "notes": ["Our DFT code projects the states on free atoms' orbitals, made orthogonal by Löwdin's method, and our own script averages over energy, so counts and shares are approximate.", "A shell's centre is the mean energy of the middle 80% of its filled states, over all its element's atoms, and its marks are the means around their 10% and 90% points. Its count includes its share of the bonds, so a formally empty shell has one too.", "Energies are from the Fermi level, and states are counted down to −17 eV. A shell may have gaps between its marks, so its centre is a mean and needn't be a level. Weight in a distant band can pull a mark far out, and the centre too.", "Densities of states are of both spins, and are converged to about 5%, except beside narrow peaks and in dips. Those at the Fermi level are averaged over about 0.1 eV, so beside a steep edge they take in its tail.", "The rest of the states lies in shells that aren't named, such as most elements' outer s, or in no orbital, as between the atoms. Most metals' empty p shells aren't projected on, so their neighbours' counts and shares take in part of that weight.", "These states are calculated without spin–orbit coupling, which would split Sb 5p and Ta 5d.", "The remaining notes are on the crystal's structure and ground state.", "r²SCAN can give a metal moments that are too large, or that the real one lacks, and can choose the wrong order."], "structure": {"cell": {"a": 5.225, "b": 7.418, "c": 7.408}, "sites": [["Ti", "4a", 0, 0, 0], ["Ti", "4b", 0.25, 0.1296, 0.389], ["Ta", "4b", 0.25, 0.3809, 0.1365], ["Sb", "4b", 0.25, 0.2575, 0.7592]], "relaxed_in": "r²SCAN", "starting_structure": "a calculated one from the Open Quantum Materials Database"}, "values": {"filled_shells": {"Ti 3d": {"electrons_per_atom": 3.0, "centre_eV": -1.51, "lower_mark_eV": -4.3, "upper_mark_eV": -0.3}, "Ta 5d": {"electrons_per_atom": 4.3, "centre_eV": -1.88, "lower_mark_eV": -4.9, "upper_mark_eV": -0.4}, "Sb 5s": {"electrons_per_atom": 1.4, "centre_eV": -10.83, "lower_mark_eV": -11.3, "upper_mark_eV": -8.6}, "Sb 5p": {"electrons_per_atom": 3.7, "centre_eV": -4.36, "lower_mark_eV": -5.9, "upper_mark_eV": -2.2}}, "states_at_the_fermi_level_per_eV_per_atom": 0.84, "mean_states_per_eV_per_atom_in_ranges_from_the_fermi_level": {"−1.5 to 0 eV": 1.0, "−0.3 to 0 eV": 0.82, "0 to 0.3 eV": 0.91, "0 to 1.5 eV": 0.73}, "shares_at_the_fermi_level_percent": {"Ti 3d": 64, "Ta 5d": 24, "Sb 5p": 3, "the rest": 9}, "states_at_the_fermi_level_per_eV_per_atom_of_its_element": {"Ti 3d": 1.08, "Ta 5d": 0.8, "Sb 5s": 0.01, "Sb 5p": 0.096}}, "ground_state": {"method": "r²SCAN", "program": "our DFT code", "energy_above_hull_meV_per_atom": 83, "magnetic_order": "ferromagnetic"}, "notes_on_the_results": {"notes": ["Within 1.5 eV of the Fermi level the density of states, per eV and atom and averaged over about 0.1 eV, is highest (1.17) at −1.45 eV. It stays above half of that from −2.28 to +0.78 eV, which reaches beyond those 1.5 eV. Within 1.5 eV of the Fermi level it is lowest (0.55) at +0.85 eV."]}, "run_times": {"this_property": ["Our DFT code, r²SCAN single point with density of states, 2 runs (8 atoms, 7×7×7 k-mesh, 13×13×13 k-mesh for the density of states, spin-polarised): 62 s to 2.9 min each on 16 vCPUs."]}}